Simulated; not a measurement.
{"formula": "K3La2NdTe6", "space_group": "C2/m", "property": "refractive index and optical absorption", "method": {"name": "r²SCAN+rVV10 by independent particles, moved to HSE06's gap, without excitons, local fields, phonons or spin–orbit coupling", "program": "our DFT code", "known_error": "We have no test with 4f electrons held in the core, and in our tests on 54 other crystals with direct gaps over 1.2 eV, it missed the refractive index measured below the gap by 3% on average."}, "notes": ["If p, d or f levels of Te form a band edge, spin–orbit coupling mixes them, which can brighten a weak or forbidden transition, though not one that parity forbids, and can shrink the spread between polarisations. The 4f electrons of Nd are held in the core, so every transition from or to them is missing, and the real crystal can absorb light below these onsets. r²SCAN+rVV10 misplaces the f levels of La, so the transitions from or to them are unreliable.", "The onsets share the error of HSE06's gap. In our tests on six semiconductors with 4f electrons in the core, HSE06's gap was narrower than the measured one, mostly an edge of absorption, by 0.35 eV on average and by up to 0.6.", "Coordinates of k are in the reciprocal axes of the conventional cell.", "The remaining notes are on the crystal's structure and ground state.", "Nd is calculated as trivalent, with its 4f electrons held in the core, so their moment and levels are left out. Its PAW file is pslibrary's, regenerated with an added f projector that was set by agreement with VASP.", "The gap in r²SCAN+rVV10 is typically 20 to 30% too narrow, by our tests.", "With spin–orbit coupling a gap in r²SCAN+rVV10 is usually too narrow, so it needn't be nearer the real one than the gap without.", "The ground state's values with spin–orbit coupling are our DFT code's without it, plus the changes that VASP finds in r²SCAN, since our DFT code can't add it with our PAW files that hold 4f electrons in the core."], "caution": "Some of these results are doubtful; see the notes after them.", "values": {"refractive_index_at_long_wavelengths": 2.46, "electronic_permittivity": 6.06, "refractive_index_at_589_nm": 2.76, "refractive_index_at_589_nm_by_polarisation": {"perpendicular to the ab plane": 2.57, "along b": 2.85, "along a": 2.86}, "birefringence_at_long_wavelengths": 0.165, "birefringence_at_589_nm": 0.283, "abbe_number": null, "onset_of_direct_absorption_at_1_per_μm_eV": 2.72, "onset_above_band_gap_eV": 0.62, "onset_of_direct_absorption_at_10_per_μm_eV": 2.84, "direct_absorption_at_589_nm_per_μm": 0, "efficiency_of_an_ideal_solar_cell_0.5_μm_thick_by_direct_absorption_percent": 6.4}, "structure": {"cell": {"a": 8.056, "b": 13.954, "c": 8.521, "beta": 108.37}, "sites": [["K", "2a", 0, 0, 0], ["K", "4g", 0, 0.3323, 0], ["La", "4h", 0, 0.1665, 0.5], ["Nd", "2d", 0, 0.5, 0.5], ["Te", "4i", 0.2441, 0, 0.7202], ["Te", "8j", 0.2379, 0.3353, 0.7198]], "relaxed_in": "r²SCAN+rVV10", "starting_structure": "a calculated one from the Alexandria database"}, "ground_state": {"method": "r²SCAN+rVV10", "program": "our DFT code", "energy_above_hull_meV_per_atom": 0, "magnetic_order_without_4f_moments": "none"}, "notes_on_the_results": {"notes": ["Every transition is moved up by 0.36 eV, which makes the least direct gap 2.52 eV, as in HSE06. The band gap in HSE06 is 2.09 eV, and without phonons nothing is absorbed between the two.", "The transition across r²SCAN+rVV10's least direct gap, at a point near k = (0, 0.87, 0), is forbidden or nearly so: its Kane energy 2|p|²/m is under 0.01 eV. The first transition at that point whose mean Kane energy is 1 eV or more lies 0.31 eV higher.", "Some polarisation reaches 1 per μm at 2.71 eV, and at 2.81 eV all of them do, a spread of 0.10 eV. The first polarisation lies along a and the last perpendicular to the ab plane, 89° apart.", "Up to 10 eV, the mean ε₂, smoothed by 0.1 eV, has peaks of 10 at 3.2 eV and 8.8 at 5.5 eV.", "The mean index rises by 0.3953 from 656 to 486 nm, for an Abbe number of 4.5, which doesn't count, since the crystal absorbs at or near those wavelengths.", "Sunlight (AM1.5G) offers 12.6 mA/cm² above the band gap of 2.09 eV, of which a film 500 nm thick on a mirror, with no reflection at its front, absorbs 3.9 by direct transitions. With only the radiative loss of a perfect absorber with that gap, a film's efficiency would be 6.4%. With so indirect a gap a real film also absorbs with a phonon's help, as silicon does, and could be far more efficient.", "Spin–orbit coupling, which is left out, narrows the least direct gap by an estimated 0.12 eV, and may move the onsets by as much.", "The remaining notes are on the crystal's structure and ground state.", "The ground state's band edges weren't searched for again with spin–orbit coupling, so its gap with that may be too wide."]}, "run_times": {"this_property": ["Our DFT code, HSE06 single point with band energies (12 atoms, 3×3×3 k-mesh, bands at 7 k-points): 3.1 min on 16 vCPUs (AMD EPYC).", "Our DFT code, r²SCAN+rVV10 single point with independent-particle optics (12 atoms, 36 k-points, 184 bands, k·p interpolation between the k-points): 4.8 min on 4 vCPUs (Intel Xeon).", "Our DFT code, r²SCAN+rVV10 single point with independent-particle optics (12 atoms, 36 k-points, 1 k-point for the optics, 55 empty bands): 58 s on 4 vCPUs (Intel Xeon).", "Together these used 73 vCPU-minutes."]}}